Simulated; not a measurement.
{"formula": "Mn3FeAl4", "space_group": "P4/mmm", "property": "phonon spectrum", "method": {"name": "harmonic phonons by finite displacements in r²SCAN", "program": "Our DFT code for the forces and phonopy 4.13 for the interpolation, with our own scripts for the force constants and sums", "known_error": "In our tests of r²SCAN, 11 of 136 crystals with a measured structure had an imaginary mode, and in 7 crystals whose lowest mode was at 20i to 73i cm⁻¹, VASP's lay within 9 cm⁻¹ of it."}, "notes": ["The force constants are from frozen waves at 10 distinct wavevectors, on a superlattice that is at least 11 Å across.", "The electrons are smeared by 0.15 eV, which weakens any anomaly that comes from the Fermi surface.", "The zone's boundary is listed only where a wave doubles the cell.", "The forces are those of its calculated ferrimagnetic order at 0 K.", "The k-points can move a metal's low modes far: in our tests a denser mesh raised one by half in one metal, and made a large imaginary one real in another.", "The dispersion's lines are in the reciprocal axes of the conventional cell, and run from Γ up to the wave that doubles the primitive cell. A point with * is interpolated, which is least sure for the lowest branches, and can make a real mode imaginary. A mode with * that lies below the lowest calculated one may be the interpolation's own error.", "A negative frequency is an imaginary one.", "Wavevectors q are in the reciprocal axes of the conventional cell.", "The remaining notes are on the crystal's structure and ground state.", "r²SCAN puts the magnetic metals Cr, Fe and Co too low in energy beside many of their compounds, so one that has been made can seem unstable, most of all where that element is among its competing phases.", "r²SCAN can give a metal moments that are too large, or that the real one lacks, and can choose the wrong order.", "r²SCAN's large moments on Mn made several metals' volumes over 5% too large in our tests."], "caution": "Some of these results are doubtful; see the notes after them.", "values": {"has_imaginary_modes": true, "most_imaginary_frequency_cm-1": -79, "most_imaginary_at": "q = (1/4, 1/4, 1/2)", "highest_frequency_cm-1": 375, "optical_frequencies_at_gamma_cm-1": [102, 102, 109, 109, 110, 112, 170, 170, 194, 232, 232, 252, 260, 260, 266, 266, 281, 281, 309, 310, 334], "frequencies_at_zone_boundary_cm-1": {"Z": [50, 51, 51, 57, 57, 59, 148, 148, 150, 150, 162, 166, 243, 243, 246, 246, 273, 273, 274, 278, 280, 280, 320, 335], "X": [140, 154, 156, 167, 172, 173, 180, 183, 189, 194, 216, 228, 236, 236, 237, 239, 287, 311, 313, 331, 346, 360, 365, 375], "R": [141, 154, 160, 160, 165, 172, 177, 178, 201, 212, 215, 224, 228, 236, 238, 239, 295, 299, 325, 326, 352, 352, 370, 372], "M": [179, 187, 187, 210, 230, 234, 234, 239, 239, 243, 243, 254, 285, 288, 290, 292, 349, 349, 362, 362, 364, 364, 366, 366], "A": [184, 187, 187, 197, 234, 234, 239, 240, 240, 242, 242, 248, 285, 287, 291, 291, 348, 348, 362, 362, 364, 364, 366, 366]}, "dispersion_cm-1": {"(ζ, 0, 0)": {"ζ = 0": [0, 0, 0, 102, 102, 109, 109, 110, 112, 170, 170, 194, 232, 232, 252, 260, 260, 266, 266, 281, 281, 309, 310, 334], "ζ = 1/8*": [44, 53, 73, 81, 101, 114, 116, 146, 166, 170, 170, 171, 234, 257, 262, 263, 264, 273, 275, 276, 288, 315, 316, 329], "ζ = 1/4*": [37, 100, 113, 132, 134, 139, 140, 153, 171, 177, 198, 206, 237, 249, 254, 262, 285, 288, 303, 308, 310, 322, 330, 335], "ζ = 3/8*": [110, 138, 151, 152, 156, 159, 163, 176, 192, 192, 210, 224, 237, 238, 244, 245, 295, 306, 308, 323, 334, 349, 354, 361], "ζ = 1/2": [140, 154, 156, 167, 172, 173, 180, 183, 189, 194, 216, 228, 236, 236, 237, 239, 287, 311, 313, 331, 346, 360, 365, 375]}, "(ζ, ζ, 0)": {"ζ = 0": [0, 0, 0, 102, 102, 109, 109, 110, 112, 170, 170, 194, 232, 232, 252, 260, 260, 266, 266, 281, 281, 309, 310, 334], "ζ = 1/8*": [-53, 84, 92, 101, 121, 133, 137, 141, 155, 177, 181, 184, 253, 257, 261, 275, 275, 279, 279, 283, 293, 315, 316, 325], "ζ = 5/24*": [-88, 126, 127, 140, 141, 160, 166, 174, 183, 195, 199, 207, 280, 281, 285, 286, 298, 299, 301, 308, 311, 312, 316, 320], "ζ = 1/4": [-78, 138, 141, 151, 156, 184, 185, 192, 193, 206, 209, 212, 294, 294, 298, 300, 303, 303, 312, 314, 316, 319, 323, 325], "ζ = 3/8*": [131, 163, 170, 200, 209, 218, 224, 227, 227, 229, 234, 236, 293, 294, 298, 300, 333, 344, 346, 348, 349, 349, 351, 354], "ζ = 1/2": [179, 187, 187, 210, 230, 234, 234, 239, 239, 243, 243, 254, 285, 288, 290, 292, 349, 349, 362, 362, 364, 364, 366, 366]}, "(0, 0, ζ)": {"ζ = 0": [0, 0, 0, 102, 102, 109, 109, 110, 112, 170, 170, 194, 232, 232, 252, 260, 260, 266, 266, 281, 281, 309, 310, 334], "ζ = 1/8*": [13, 14, 14, 93, 93, 97, 118, 118, 125, 169, 169, 192, 233, 233, 254, 258, 258, 268, 268, 281, 281, 303, 314, 334], "ζ = 1/4*": [26, 27, 27, 81, 81, 83, 129, 129, 138, 164, 164, 185, 236, 236, 254, 254, 259, 270, 270, 281, 281, 295, 318, 334], "ζ = 3/8*": [40, 41, 41, 68, 68, 69, 140, 140, 151, 158, 158, 175, 240, 240, 250, 250, 267, 272, 272, 280, 280, 286, 319, 335], "ζ = 1/2": [50, 51, 51, 57, 57, 59, 148, 148, 150, 150, 162, 166, 243, 243, 246, 246, 273, 273, 274, 278, 280, 280, 320, 335]}}, "density_of_states": {"bin_width_cm-1": 20, "percent_of_modes": [0, 0, 1, 1, 1, 2, 4, 7, 8, 8, 8, 7, 5, 6, 10, 11, 7, 8, 3], "percent_imaginary": 1.1}, "mean_frequency_cm-1": null, "zero_point_energy_meV_per_atom": null, "vibrational_entropy_J_per_K_mol_atoms": null, "isochoric_heat_capacity_J_per_K_mol_atoms": null}, "structure": {"cell": {"a": 2.754, "c": 14.367}, "sites": [["Mn", "1a", 0, 0, 0], ["Mn", "2g", 0, 0, 0.2523], ["Fe", "1b", 0, 0, 0.5], ["Al", "2h", 0.5, 0.5, 0.1263], ["Al", "2h", 0.5, 0.5, 0.3776]], "relaxed_in": "r²SCAN", "starting_structure": "a calculated one from the Alexandria database"}, "ground_state": {"method": "r²SCAN", "program": "our DFT code", "energy_above_hull_meV_per_atom": 14, "magnetic_order": "ferrimagnetic"}, "notes_on_the_results": {"notes": ["The imaginary modes weren't calculated again with more k-points, although too few can make one where the bands are steep.", "There are imaginary modes at 2 of the 10 wavevectors that were calculated. The lowest calculated mode is 79i cm⁻¹ at q = (1/4, 1/4, 1/2). It has 78% of its kinetic energy on Fe, 12% on Al and 11% on Mn. Fe moves furthest. So in r²SCAN the crystal would distort at 0 K, but that functional can invent such a mode in a magnetic metal. In our test it gave a stable ferromagnet (hcp Co) a mode of about 250i cm⁻¹ in two codes, where PBEsol has a real one at 266 cm⁻¹.", "The sums over the modes don't count as values, since they need every mode to be real. With every imaginary mode, which is 1.1% of all, taken as a real one of the same size, the sums over the zone give a mean frequency of 238 cm⁻¹, a zero-point energy of 44.3 meV per atom, and at 298 K an entropy of 24.9 and a heat capacity of 22.2 J/(K·mol of atoms)."]}, "run_times": {"this_property": ["Our DFT code, r²SCAN single point (8 atoms, 800 k-points, spin-polarised): 55 s on 4 vCPUs (Intel Xeon).", "Our DFT code, r²SCAN single point, 50 runs (spin-polarised): from 22 s (8 atoms, 800 k-points) to 8.4 min (32 atoms, 200 k-points) on 16 vCPUs, summing to 1.7 h.", "phonopy, phonon spectrum and thermal properties from given force constants (8 atoms): 2 s on 4 vCPUs (Intel Xeon).", "phonopy, phonon density of states from given force constants (8 atoms): 2 s on 4 vCPUs (Intel Xeon).", "phonopy, phonon dispersion from given force constants (8 atoms): 3 s on 4 vCPUs (Intel Xeon).", "Together these used 27 vCPU-hours."]}}